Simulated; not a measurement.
{"formula": "RbRhNpS3", "space_group": "P2_1/m", "property": "relaxed structure and formation energy", "method": {"name": "r²SCAN+rVV10", "program": "dft", "known_error": "On compounds of Pa to Cm in our tests, with or without rVV10, it missed over 50 measured formation enthalpies by 0.07 to 0.08 eV per atom and 147 volumes by 2.2% on average."}, "notes": ["A learned potential took the relaxation's first steps, and DFT finished it. No distortion of lower symmetry was looked for, except any that an order of spins or orbitals brings, so the crystal may be unstable against one.", "The values with spin–orbit coupling rest on a further run, with no atom moved and the spins started along c. All the others leave it out. With Pa to Cm we haven't tested the coupling's effect on the formation energy against measurement, and it can differ much between functionals and between programs.", "The hull is built from a list of measured and predicted phases of these elements, in the same method. Most of those were relaxed by a learned potential and then loosely by DFT, which in a few left the potential's cell as it was.", "In our tests the cohesive energies of 22 transition metals missed by 0.4 eV per atom on average, and a compound carries its elements' errors in proportion.", "In our tests the cohesive energies of Th to Cm missed by up to 1 eV per atom.", "The states at the Fermi level are averaged over about 0.1 eV.", "A label such as S1 counts that element's sites, in the structure's order.", "The formation energy is relative to bcc Rb, fcc Rh, α-Np and orthorhombic S₈.", "Our list of phases has no other structure of this formula, so none was compared.", "A partly filled 5f shell has several states in r²SCAN, and a calculation can end in one that is up to 0.1 eV per atom above the lowest, with another gap and another ranking of the magnetic orders.", "The moments on neptunium are the spins alone, without the orbital moment, which opposes the spin and is usually as large or larger. The real moments on neptunium, and their order, may be quite different, or they may vanish.", "Neptunium has no stable isotope, so this crystal is radioactive.", "r²SCAN puts the filled 5f levels of neptunium too high and the empty ones too low, which can close a gap.", "r²SCAN+rVV10 can give a metal moments that are too large, or that the real one lacks, and can choose the wrong order."], "structure": {"cell": {"a": 8.873, "b": 4.013, "c": 9.242, "beta": 107.8}, "sites": [["Rb", "2e", 0.2, 0.25, 0.2413], ["Rh", "2e", 0.0814, 0.25, 0.5901], ["Np", "2e", 0.6783, 0.25, 0.155], ["S", "2e", 0.125, 0.25, 0.8609], ["S", "2e", 0.5395, 0.25, 0.8457], ["S", "2e", 0.8091, 0.25, 0.4586]], "relaxed_in": "r²SCAN+rVV10", "before_relaxation": {"source": "a calculated one from the Alexandria database", "space_group": "P2_1/m", "cell": {"a": 8.926, "b": 3.998, "c": 9.405, "beta": 109.21}, "sites": [["Rb", "2e", 0.204, 0.25, 0.2442], ["Rh", "2e", 0.0839, 0.25, 0.5927], ["Np", "2e", 0.6773, 0.25, 0.1548], ["S", "2e", 0.1322, 0.25, 0.8611], ["S", "2e", 0.5349, 0.25, 0.8495], ["S", "2e", 0.8029, 0.25, 0.4531]]}}, "values": {"formation_energy_eV_per_atom": -1.384, "energy_above_hull_meV_per_atom": 93, "cohesive_energy_eV_per_atom": 4.85, "band_gap_eV": 0.0, "states_at_fermi_level_per_eV_per_atom": 0.43, "unenhanced_sommerfeld_coefficient_mJ_per_K2_per_mol_of_atoms": 1.01, "density_g_per_cm3": 5.53, "volume_Å3_per_atom": 26.11, "magnetic_order": "antiferromagnetic", "kind_of_order_is_decided_in_this_method": true, "net_moment_μB_per_formula_unit": 0.0, "formation_energy_with_spin_orbit_eV_per_atom": -1.371, "band_gap_with_spin_orbit_eV": 0.0, "states_at_fermi_level_with_spin_orbit_per_eV_per_atom": 0.4, "dimensions_of_bonding": 3, "is_polar": false, "nearest_neighbours_Å": {"Rh–S": 2.33, "Np–S": 2.69, "Rb–S": 3.34}, "neighbours": {"Rb": "7 S at 3.34 to 3.44 Å", "Rh": "4 S (2 at 2.33, 1 at 2.35 and 1 at 2.41 Å), 2 Rh at 2.72 Å and 2 Np at 3.32 Å [RhS₄ tetrahedron, angles 105 to 119°]", "Np": "6 S (3 at 2.69, 1 at 2.75 and 2 at 2.78 Å) and 2 Rh at 3.32 Å [NpS₆ octahedron, angles 85 to 96°]", "S1": "1 Rh at 2.41 Å, 2 Np at 2.69 Å and 3 Rb (1 at 3.37 and 2 at 3.40 Å)", "S2": "3 Np (1 at 2.75 and 2 at 2.78 Å) and 2 Rb at 3.34 Å", "S3": "3 Rh (2 at 2.33 and 1 at 2.35 Å), 1 Np at 2.69 Å and 2 Rb at 3.44 Å"}, "shortest_distances_of_other_pairs_Å": {"Rb–Rh": 3.68}, "lowest_mixture_of_other_formulas": [{"formula": "RbNpS2", "space_group": "R-3m", "share_of_atoms": 0.667, "formation_energy_eV_per_atom": -1.922, "structure_is_from": "Alexandria"}, {"formula": "Rh17S15", "space_group": "Pm-3m", "share_of_atoms": 0.232, "formation_energy_eV_per_atom": -0.563, "structure_is_from": "the Materials Project"}, {"formula": "Rh3S4", "space_group": "C2/m", "share_of_atoms": 0.101, "formation_energy_eV_per_atom": -0.633, "structure_is_from": "the Materials Project"}], "energy_above_that_mixture_meV_per_atom": 93}, "notes_on_the_results": {"notes": ["Through its 4 S, Rh shares edges with 2 Rh and 2 Np, and corners with 2 Rh (Rh–S–Rh 119°) and 1 Np. Through its 6 S, Np shares edges with 2 Rh and 4 Np, and a corner with 1 Rh. That count leaves out Rb."]}, "run_times": {"relaxation_and_ground_state": ["The learned potential PET-OMat, first guess at the structure, which DFT may not use (12 atoms): 10 s on 4 vCPUs (AMD EPYC).", "r²SCAN+rVV10 single point (12 atoms, 36 k-points, spin-polarised): 10 min on 4 vCPUs (Intel Xeon).", "r²SCAN+rVV10 single point, 14 runs (spin-polarised): from 54 s (12 atoms, 120 k-points, light settings) to 8.1 min (24 atoms, 60 k-points, light settings) on 16 vCPUs, summing to 31 min.", "r²SCAN+rVV10 relaxation, 2 runs (spin-polarised): 5.5 min (12 atoms, 120 k-points, 8 steps) and 8.0 min (24 atoms, 72 k-points, 7 steps) on 16 vCPUs (Intel Xeon).", "r²SCAN+rVV10 single point with band energies (24 atoms, 144 k-points, bands at 131 k-points, spin-polarised): 3.1 min on 16 vCPUs (AMD EPYC).", "r²SCAN+rVV10 single point with density of states (24 atoms, 42 k-points, 336-point k-mesh for the density of states, spin-polarised): 8.2 min on 16 vCPUs (Intel Xeon).", "r²SCAN+rVV10+SOC single point with density of states (24 atoms, 42 k-points, 336-point k-mesh for the density of states): 36 min on 16 vCPUs (Intel Xeon).", "Together these used 25 vCPU-hours."]}}